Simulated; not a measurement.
{"formula": "Tl3DyY2Se6", "space_group": "C2/m", "property": "relaxed structure and formation energy", "method": {"name": "r²SCAN+rVV10", "program": "our DFT code"}, "notes": ["A learned potential took the relaxation's first steps, and DFT finished it. No distortion of lower symmetry was looked for, except any that an order of spins or orbitals brings, so the crystal may be unstable against one.", "The values with spin–orbit coupling rest on a further run, with no atom moved. All the others leave it out. In our tests on six compounds, our DFT code and VASP differed by 0.01 eV per atom on average in the coupling's effect on the formation energy.", "The hull is built from a list of measured and predicted phases of these elements, in the same method. Most of those were relaxed by a learned potential and then loosely by DFT, which in a few left the potential's cell as it was.", "A label such as Tl1 counts that element's sites, in the structure's order.", "Our list of phases has no other structure of this formula, so none was compared.", "Dy is calculated as trivalent, with its 4f electrons held in the core, so their moment and levels are left out. Its PAW file is pslibrary's, regenerated with an added f projector that was set by agreement with VASP.", "Holding 4f in the core leaves false steps in formation energy from one lanthanide to the next. The energy above the hull mostly cancels these steps. A frozen 4f shell overstates the lanthanides' contraction. In our r²SCAN tests against measured cells, insulators' volumes were typically 2% too large with Pr or Nd and 1 to 2% too small with Dy to Tm, against 0.5% too large with Y, La or Lu.", "The gap in r²SCAN+rVV10 is typically 20 to 30% too narrow, by our tests.", "Its values with spin–orbit coupling are our DFT code's without it, plus the changes that VASP finds in r²SCAN, since our DFT code can't add it with our PAW files that hold 4f electrons in the core."], "structure": {"cell": {"a": 7.165, "b": 12.411, "c": 8.055, "beta": 107.25}, "sites": [["Tl", "2a", 0, 0, 0], ["Tl", "4g", 0, 0.3333, 0], ["Dy", "2d", 0, 0.5, 0.5], ["Y", "4h", 0, 0.1667, 0.5], ["Se", "4i", 0.2361, 0, 0.7061], ["Se", "8j", 0.2351, 0.3337, 0.7061]], "relaxed_in": "r²SCAN+rVV10", "before_relaxation": {"source": "a calculated one from the Alexandria database", "space_group": "C2/m", "cell": {"a": 7.256, "b": 12.566, "c": 8.139, "beta": 107.3}, "sites": [["Tl", "2a", 0, 0, 0], ["Tl", "4g", 0, 0.333, 0], ["Dy", "2d", 0, 0.5, 0.5], ["Y", "4h", 0, 0.1666, 0.5], ["Se", "4i", 0.2354, 0, 0.7046], ["Se", "8j", 0.2346, 0.3336, 0.7045]]}}, "values": {"formation_energy_eV_per_atom": -1.608, "energy_above_hull_meV_per_atom": 0, "band_gap_eV": 1.45, "gap_is_direct": false, "least_direct_gap_eV": 1.95, "density_g_per_cm3": 6.93, "volume_Å3_per_atom": 28.5, "magnetic_order_without_4f_moments": "none", "formation_energy_with_spin_orbit_eV_per_atom": -1.576, "band_gap_with_spin_orbit_eV": 1.38, "least_direct_gap_with_spin_orbit_eV": 1.71, "dimensions_of_bonding": 3, "is_polar": false, "nearest_neighbours_Å": {"Dy–Se": 2.86, "Y–Se": 2.87, "Tl–Se": 3.29}, "neighbours": {"Tl1": "6 Se at 3.29 Å [TlSe₆ octahedron, angles 78 to 102°]", "Tl2": "6 Se at 3.29 Å [TlSe₆ octahedron, angles 78 to 102°]", "Dy": "6 Se at 2.86 Å [DySe₆ octahedron]", "Y": "6 Se at 2.87 Å [YSe₆ octahedron]", "Se1": "1 Dy at 2.86 Å, 2 Y at 2.87 Å and 3 Tl at 3.29 Å", "Se2": "1 Dy at 2.86 Å, 2 Y at 2.87 Å and 3 Tl at 3.29 Å"}, "lowest_mixture_of_other_formulas": [{"formula": "TlYSe2", "space_group": "R-3m", "share_of_atoms": 0.667, "formation_energy_eV_per_atom": -1.608, "structure_is_from": "the Materials Project"}, {"formula": "TlDySe2", "space_group": "R-3m", "share_of_atoms": 0.333, "formation_energy_eV_per_atom": -1.608, "structure_is_from": "the Materials Project"}], "energy_above_that_mixture_meV_per_atom": 0}, "notes_on_the_results": {"notes": ["Through its 6 Se, each Tl shares edges with 6 Tl, 2 Dy and 4 Y, and corners with 2 Dy and 4 Y. Through its 6 Se, Dy shares edges with 6 Tl and 6 Y, and corners with 6 Tl. Through its 6 Se, Y shares edges with 6 Tl, 3 Dy and 3 Y, and corners with 6 Tl.", "The formation energy is relative to hcp Tl, hcp Dy (taken without spin, though weak 5d moments would lower that metal by about 20 meV per atom in r²SCAN with 4f frozen), hcp Y (ferromagnetic in r²SCAN+rVV10, unlike the real metal; the moments lower that metal by about 40 meV per Y atom) and trigonal Se.", "No moments survive from a start with parallel spins.", "The band gap is indirect, from the zone-boundary point k = (0, 0, 0.5) to a point near k = (0.07, 1, −0.08). The least direct gap lies at a point near k = (0, 0.11, 0.5). Here k is in the reciprocal axes of the conventional cell.", "In VASP's r²SCAN, the gap with spin–orbit coupling is 1.43 eV, against 1.50 eV without it."], "on_the_method": {"known_error": "On compounds with a large volume per atom in our tests, it missed measured formation enthalpies by 0.06 eV per atom and volumes by 1.7% on average. Its competing phases and elements may have used any of our builds. Put on one zero, their energies agreed within 0.13 meV per atom in nine of ten, but about one magnetic run in fifty ended in another state."}}, "run_times": {"relaxation_and_ground_state": ["The learned potential PET-OMat, first guess at the structure, which DFT may not use (12 atoms): 13 s on 4 vCPUs (AMD EPYC).", "Our DFT code, r²SCAN+rVV10 single point (12 atoms, 30 k-points, spin-polarised): 41 s on 4 vCPUs (Intel Xeon).", "Our DFT code, r²SCAN+rVV10 relaxation, 2 runs (12 atoms): 14 s (30 k-points, 5 steps) and 18 s (108 k-points, 3 steps) on 16 vCPUs (Intel Xeon).", "Our DFT code, r²SCAN+rVV10 single point with band energies, 3 runs (12 atoms, 30 k-points): from 13 s (bands at 46 k-points) to 26 s (bands at 44 k-points) on 16 vCPUs (Intel Xeon), summing to 57 s."]}}